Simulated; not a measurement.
{"material": "amorphous Y₂O₃ on GaSb", "family": "amorphous insulators on silicon, germanium and other cubic channels", "design": {"channel": "GaSb", "host": "Y", "guest": "Y", "share": 0.4, "nitrogen": 0}, "what": "one periodic stack of amorphous Y₂O₃ and GaSb(001), with two interfaces", "formula": "Ga48Y60O102Sb40", "method": "A stack is periodic, with two abrupt interfaces on GaSb(001), and has no native oxide, interlayer, hydrogen or fixed charge. Both of the channel's faces end in Ga. The insulator has just enough extra anions to take the electrons of the faces' cut bonds. The insulator was melted and quenched between the faces by the learned potential PET-MAD, with every mass set to 25 u, under restraints that keep the channel whole, its back bonds free of anions, the anions apart and the film unpolarised. Then r²SCAN relaxed it for up to about eight steps at one k-point, with the channel's inner planes held, and lined up the two sides by the potentials at their atoms. The insulator's edges are medians over 6 cells of the glass alone, which PET-MAD quenched and r²SCAN relaxed. They are from PBE0 with 1/ε∞ of exact exchange, in one snapshot of PET-MAD's zero-point and 300 K vibrations. The channel's edges are HSE06's at r²SCAN's lattice, with the valence edge raised as spin–orbit coupling raises r²SCAN's. The code is our DFT code, but for the channel's lattice and spin–orbit shift and the glass's ε∞, which are VASP's.", "check_against_measurements": {"summary": "This method failed its check, against internal photoemission from one group on 12 channels and photoemission from seven groups on silicon. Between channels, a change in the insulator's conduction edge over the channel's valence edge was 0.68 eV off (root mean square), where 0.5 was allowed and predicting no change gives 0.70. A change of insulator was 0.69 eV off for electrons, against 0.64, and 0.87 for holes, against 0.92. Without silica, both were about twice as far off as predicting no change. Against internal photoemission, the conduction edges of insulators other than silica lay 0.5 eV too low on silicon, on average, and 0.5 eV too high on germanium. Barriers for holes were 0.7 eV too high on average, and Al₂O₃'s and HfO₂'s on silicon 0.9 to 2.3 eV too high. Nine of the alloy channels weren't compared, SiGe among them. The channel's gap, which the barrier for electrons subtracts, is unchecked, as are the density, the permittivity and the bonds.", "properties": {}}, "caveats": ["The potential feels no long-range field, and it sets where the ions near the interface end up, and so the interface's dipole. Melting eight pairs again in r²SCAN moved their mean barriers by up to 0.7 eV, and the standard errors leave that out.", "A stack has a gap if r²SCAN gives it over 0.3 eV at its one k-point. The others are averaged in, and the mean is unsound if they are the majority.", "By our own rule, a cell is partly crystallised if its cations' strongest Bragg peak is over half a perfect crystal's. Glassy ones have 0.15 to 0.4 of it, and some lie between.", "The hybrid's gaps of these glasses can miss those of real films by about 2 eV either way. Silica's is 9.9 eV against a measured 8.9 (Afanas'ev and Stesmans, 2000)."], "this_stack": {"electron_barrier_ev": 1.751, "hole_barrier_ev": 3.196, "r2scan_gap_at_one_k_point_ev": 0.985}, "mean_of_all_stacks": {"electron_barrier_ev": 1.888, "hole_barrier_ev": 3.059, "percent_with_a_gap": 90.0}, "partly_crystallised": false, "strongest_bragg_peak_of_the_cations": 0.224, "mean_atom_of_the_channel_faces": {"bonds_to_insulator_anions": 2.0, "bonds_to_insulator_cations": 0.062, "bonds_along_the_face": 0.0, "share_with_under_four_bonds": 0.0}, "largest_force_left_ev_angstrom": 0.067, "quench_ps": 13.8, "structure_from_learned_potential": {"lattice_angstrom": [[12.272, 0.0, 0.0], [0.0, 12.272, 0.0], [0.0, 0.0, 34.284]], "sites_fractional": [["Ga", 0.9673, 0.9534, 0.4516], ["Ga", 0.2622, 0.2427, 0.4496], ["Ga", 0.0086, 0.4884, 0.4353], ["Ga", 0.3033, 0.7646, 0.4515], ["Ga", 0.469, 0.9984, 0.4541], ["Ga", 0.793, 0.2789, 0.4446], ["Ga", 0.4679, 0.4351, 0.4581], ["Ga", 0.7974, 0.7404, 0.4482], ["Sb", 0.1423, 0.3619, 0.4005], ["Sb", 0.3762, 0.121, 0.401], ["Sb", 0.1343, 0.8667, 0.4094], ["Sb", 0.3891, 0.6082, 0.4076], ["Sb", 0.6248, 0.3681, 0.4061], ["Sb", 0.8768, 0.1115, 0.4044], ["Sb", 0.6318, 0.8716, 0.4133], ["Sb", 0.8883, 0.6234, 0.3944], ["Ga", 0.9994, 0.2436, 0.359], ["Ga", 0.2447, 0.9952, 0.3591], ["Ga", 0.0119, 0.7595, 0.3569], ["Ga", 0.2567, 0.5037, 0.3587], ["Ga", 0.5033, 0.2495, 0.3581], ["Ga", 0.7422, 0.9939, 0.3607], ["Ga", 0.5081, 0.7493, 0.3627], ["Ga", 0.7444, 0.4975, 0.3581], ["Sb", 0.125, 0.125, 0.3132], ["Sb", 0.375, 0.375, 0.3132], ["Sb", 0.125, 0.625, 0.3132], ["Sb", 0.375, 0.875, 0.3132], ["Sb", 0.625, 0.125, 0.3132], ["Sb", 0.875, 0.375, 0.3132], ["Sb", 0.625, 0.625, 0.3132], ["Sb", 0.875, 0.875, 0.3132], ["Ga", 0.0, 0.0, 0.2685], ["Ga", 0.25, 0.25, 0.2685], ["Ga", 0.0, 0.5, 0.2685], ["Ga", 0.25, 0.75, 0.2685], ["Ga", 0.5, 0.0, 0.2685], ["Ga", 0.75, 0.25, 0.2685], ["Ga", 0.5, 0.5, 0.2685], ["Ga", 0.75, 0.75, 0.2685], ["Sb", 0.125, 0.375, 0.2237], ["Sb", 0.375, 0.125, 0.2237], ["Sb", 0.125, 0.875, 0.2237], ["Sb", 0.375, 0.625, 0.2237], ["Sb", 0.625, 0.375, 0.2237], ["Sb", 0.875, 0.125, 0.2237], ["Sb", 0.625, 0.875, 0.2237], ["Sb", 0.875, 0.625, 0.2237], ["Ga", 0.0, 0.25, 0.179], ["Ga", 0.25, 0.0, 0.179], ["Ga", 0.0, 0.75, 0.179], ["Ga", 0.25, 0.5, 0.179], ["Ga", 0.5, 0.25, 0.179], ["Ga", 0.75, 0.0, 0.179], ["Ga", 0.5, 0.75, 0.179], ["Ga", 0.75, 0.5, 0.179], ["Sb", 0.125, 0.125, 0.1342], ["Sb", 0.375, 0.375, 0.1342], ["Sb", 0.125, 0.625, 0.1342], ["Sb", 0.375, 0.875, 0.1342], ["Sb", 0.625, 0.125, 0.1342], ["Sb", 0.875, 0.375, 0.1342], ["Sb", 0.625, 0.625, 0.1342], ["Sb", 0.875, 0.875, 0.1342], ["Ga", 0.0002, 0.0045, 0.0877], ["Ga", 0.248, 0.2534, 0.0879], ["Ga", 0.9952, 0.5053, 0.0914], ["Ga", 0.25, 0.7548, 0.0884], ["Ga", 0.4989, 0.9988, 0.0866], ["Ga", 0.7498, 0.2503, 0.0899], ["Ga", 0.4994, 0.4955, 0.0893], ["Ga", 0.7507, 0.7517, 0.0889], ["Sb", 0.1105, 0.3862, 0.0434], ["Sb", 0.3718, 0.1298, 0.0415], ["Sb", 0.1295, 0.8845, 0.0428], ["Sb", 0.3775, 0.6242, 0.0448], ["Sb", 0.6205, 0.3653, 0.0449], ["Sb", 0.8824, 0.1437, 0.0419], ["Sb", 0.6352, 0.8757, 0.0403], ["Sb", 0.8794, 0.6298, 0.0454], ["Ga", 0.9491, 0.3242, 0.9941], ["Ga", 0.244, 0.015, 0.9941], ["Ga", 0.0172, 0.7445, 0.0009], ["Ga", 0.2087, 0.5398, 0.0037], ["Ga", 0.5321, 0.2097, 0.9976], ["Ga", 0.7562, 0.0235, 0.9977], ["Ga", 0.5451, 0.7025, 0.0029], ["Ga", 0.7461, 0.5003, 0.0064], ["Y", 0.6608, 0.8435, 0.5893], ["O", 0.1843, 0.4887, 0.7226], ["Y", 0.4948, 0.2712, 0.789], ["Y", 0.594, 0.0121, 0.7626], ["O", 0.9982, 0.7469, 0.7971], ["Y", 0.0135, 0.354, 0.816], ["Y", 0.424, 0.9012, 0.5361], ["O", 0.0436, 0.532, 0.8961], ["Y", 0.9486, 0.7313, 0.6621], ["Y", 0.087, 0.6448, 0.7542], ["O", 0.971, 0.7899, 0.9533], ["Y", 0.0705, 0.3014, 0.574], ["Y", 0.4709, 0.0437, 0.8484], ["O", 0.5192, 0.96, 0.59], ["Y", 0.484, 0.3528, 0.8989], ["O", 0.8824, 0.4859, 0.6496], ["O", 0.9108, 0.2202, 0.7932], ["O", 0.4306, 0.1024, 0.7832], ["O", 0.8725, 0.4276, 0.8398], ["O", 0.6269, 0.4035, 0.7903], ["Y", 0.3178, 0.3582, 0.6118], ["O", 0.9814, 0.9937, 0.795], ["O", 0.7878, 0.6318, 0.8079], ["O", 0.5816, 0.7792, 0.6455], ["Y", 0.3582, 0.1977, 0.5299], ["O", 0.2038, 0.4348, 0.5659], ["Y", 0.2678, 0.6041, 0.6818], ["O", 0.0293, 0.9065, 0.5642], ["Y", 0.1729, 0.8246, 0.5936], ["Y", 0.8438, 0.0683, 0.8363], ["O", 0.3371, 0.923, 0.7212], ["O", 0.5461, 0.7708, 0.5426], ["O", 0.2366, 0.7229, 0.728], ["O", 0.8729, 0.0356, 0.7224], ["Y", 0.8445, 0.3887, 0.9047], ["O", 0.1466, 0.0609, 0.9543], ["O", 0.3908, 0.8769, 0.4699], ["O", 0.8034, 0.9462, 0.56], ["O", 0.2881, 0.8145, 0.6461], ["O", 0.3012, 0.2703, 0.673], ["Y", 0.271, 0.5214, 0.8312], ["Y", 0.6615, 0.7855, 0.8166], ["Y", 0.644, 0.649, 0.9199], ["Y", 0.8109, 0.5561, 0.5948], ["O", 0.4589, 0.235, 0.8502], ["O", 0.1327, 0.6551, 0.9808], ["Y", 0.7479, 0.2669, 0.7706], ["O", 0.1023, 0.2915, 0.8641], ["Y", 0.5256, 0.9117, 0.9363], ["Y", 0.2731, 0.0274, 0.7681], ["O", 0.9507, 0.6732, 0.596], ["Y", 0.6772, 0.1705, 0.9198], ["Y", 0.0608, 0.8777, 0.8371], ["Y", 0.5062, 0.5267, 0.7535], ["O", 0.83, 0.0229, 0.9498], ["Y", 0.9775, 0.1138, 0.9275], ["O", 0.3776, 0.5127, 0.6387], ["O", 0.5973, 0.6713, 0.7673], ["O", 0.4343, 0.6344, 0.7086], ["O", 0.1826, 0.8373, 0.8846], ["Y", 0.1343, 0.1857, 0.6649], ["O", 0.2577, 0.4802, 0.9574], ["O", 0.6043, 0.6607, 0.8572], ["O", 0.038, 0.5357, 0.4861], ["O", 0.5009, 0.8875, 0.8049], ["O", 0.6077, 0.1873, 0.7372], ["O", 0.8428, 0.1914, 0.8917], ["Y", 0.6272, 0.3332, 0.5401], ["Y", 0.255, 0.9798, 0.9096], ["Y", 0.0934, 0.6993, 0.9161], ["O", 0.0261, 0.792, 0.7178], ["Y", 0.4404, 0.9165, 0.6605], ["Y", 0.5922, 0.1175, 0.6104], ["O", 0.1025, 0.3545, 0.6335], ["O", 0.7848, 0.5573, 0.8951], ["O", 0.8964, 0.3899, 0.4498], ["O", 0.6386, 0.5174, 0.7074], ["O", 0.1627, 0.6626, 0.5686], ["Y", 0.1168, 0.0504, 0.534], ["O", 0.7268, 0.4771, 0.5452], ["O", 0.3002, 0.3945, 0.8809], ["O", 0.2956, 0.0794, 0.8606], ["O", 0.8227, 0.8368, 0.6347], ["Y", 0.81, 0.1462, 0.6792], ["O", 0.2228, 0.2015, 0.5762], ["O", 0.0919, 0.603, 0.6622], ["Y", 0.4917, 0.2318, 0.6896], ["O", 0.8236, 0.3046, 0.7122], ["O", 0.9653, 0.1277, 0.6483], ["Y", 0.9251, 0.9754, 0.6145], ["O", 0.3562, 0.9613, 0.9624], ["O", 0.2581, 0.9421, 0.5553], ["Y", 0.8704, 0.4705, 0.5057], ["Y", 0.7062, 0.8676, 0.6855], ["Y", 0.0164, 0.1276, 0.7515], ["O", 0.0975, 0.5227, 0.8097], ["O", 0.7691, 0.2757, 0.4985], ["O", 0.5397, 0.471, 0.503], ["O", 0.4626, 0.0617, 0.5049], ["O", 0.3646, 0.6488, 0.7993], ["O", 0.6829, 0.8213, 0.9271], ["Y", 0.3361, 0.7877, 0.8447], ["O", 0.7813, 0.9044, 0.8487], ["Y", 0.1743, 0.8714, 0.6951], ["O", 0.8904, 0.8352, 0.4753], ["Y", 0.5345, 0.6036, 0.655], ["Y", 0.9418, 0.6103, 0.8414], ["O", 0.2773, 0.6422, 0.8811], ["Y", 0.7273, 0.4076, 0.6693], ["O", 0.3696, 0.3264, 0.4776], ["Y", 0.8979, 0.7983, 0.5424], ["O", 0.5165, 0.2526, 0.9473], ["Y", 0.2535, 0.3334, 0.7375], ["O", 0.7, 0.1875, 0.5661], ["O", 0.9412, 0.5432, 0.7365], ["O", 0.8138, 0.7425, 0.7088], ["Y", 0.8486, 0.8672, 0.909], ["Y", 0.0737, 0.5434, 0.6027], ["O", 0.5846, 0.0445, 0.8967], ["Y", 0.2665, 0.2438, 0.8411], ["O", 0.0027, 0.2974, 0.9438], ["O", 0.285, 0.6902, 0.496], ["O", 0.4388, 0.3559, 0.7336], ["O", 0.6503, 0.6021, 0.9849], ["O", 0.9801, 0.1489, 0.5624], ["O", 0.7503, 0.7041, 0.563], ["O", 0.0788, 0.2767, 0.7148], ["O", 0.6858, 0.1284, 0.8073], ["O", 0.3288, 0.3747, 0.7983], ["O", 0.1485, 0.0498, 0.7146], ["O", 0.7257, 0.8883, 0.7636], ["Y", 0.7676, 0.6095, 0.7444], ["O", 0.4845, 0.731, 0.9534], ["O", 0.1834, 0.1948, 0.7827], ["Y", 0.6899, 0.5106, 0.8417], ["O", 0.549, 0.9086, 0.7118], ["O", 0.4626, 0.0895, 0.6558], ["O", 0.9778, 0.9979, 0.8808], ["O", 0.9555, 0.4469, 0.5628], ["O", 0.9761, 0.0398, 0.4944], ["O", 0.7771, 0.632, 0.4861], ["O", 0.0576, 0.8732, 0.6425], ["O", 0.969, 0.7553, 0.8758], ["O", 0.2122, 0.1651, 0.4925], ["O", 0.2345, 0.8854, 0.8045], ["Y", 0.1419, 0.3986, 0.9153], ["Y", 0.3699, 0.6011, 0.9322], ["Y", 0.4119, 0.7757, 0.7504], ["O", 0.4629, 0.2826, 0.5734], ["Y", 0.6299, 0.6256, 0.5219], ["Y", 0.901, 0.871, 0.7557], ["O", 0.6406, 0.2562, 0.6543], ["O", 0.5061, 0.5222, 0.9121], ["O", 0.6569, 0.5147, 0.6242], ["O", 0.4152, 0.8983, 0.8861], ["Y", 0.0134, 0.4374, 0.692], ["O", 0.8314, 0.4074, 0.9742], ["Y", 0.1929, 0.5646, 0.5187], ["O", 0.7178, 0.025, 0.6452], ["O", 0.6698, 0.3467, 0.8904], ["O", 0.6332, 0.1005, 0.9808], ["Y", 0.8325, 0.1145, 0.5308]]}, "structure_after_r2scan": {"lattice_angstrom": [[12.272, 0.0, 0.0], [0.0, 12.272, 0.0], [0.0, 0.0, 34.284]], "sites_fractional": [["Ga", 0.9597, 0.9547, 0.4515], ["Ga", 0.2574, 0.2426, 0.4493], ["Ga", 0.002, 0.487, 0.4354], ["Ga", 0.2977, 0.763, 0.4509], ["Ga", 0.4623, 0.9961, 0.4543], ["Ga", 0.7862, 0.2786, 0.4443], ["Ga", 0.4619, 0.4343, 0.4578], ["Ga", 0.7931, 0.7394, 0.4477], ["Sb", 0.139, 0.3634, 0.4008], ["Sb", 0.373, 0.1204, 0.4011], ["Sb", 0.1303, 0.8676, 0.4103], ["Sb", 0.3867, 0.6077, 0.4076], ["Sb", 0.62, 0.3679, 0.4059], ["Sb", 0.8731, 0.1119, 0.4043], ["Sb", 0.6288, 0.8721, 0.4138], ["Sb", 0.8858, 0.6235, 0.3941], ["Ga", 0.9982, 0.2427, 0.3591], ["Ga", 0.2422, 0.9936, 0.3593], ["Ga", 0.0115, 0.7592, 0.357], ["Ga", 0.2555, 0.5032, 0.3584], ["Ga", 0.5014, 0.2479, 0.3579], ["Ga", 0.7411, 0.9935, 0.3603], ["Ga", 0.5069, 0.7484, 0.3626], ["Ga", 0.7426, 0.4965, 0.3582], ["Sb", 0.125, 0.125, 0.3132], ["Sb", 0.375, 0.375, 0.3132], ["Sb", 0.125, 0.625, 0.3132], ["Sb", 0.375, 0.875, 0.3132], ["Sb", 0.625, 0.125, 0.3132], ["Sb", 0.875, 0.375, 0.3132], ["Sb", 0.625, 0.625, 0.3132], ["Sb", 0.875, 0.875, 0.3132], ["Ga", 0.0, 0.0, 0.2685], ["Ga", 0.25, 0.25, 0.2685], ["Ga", 0.0, 0.5, 0.2685], ["Ga", 0.25, 0.75, 0.2685], ["Ga", 0.5, 0.0, 0.2685], ["Ga", 0.75, 0.25, 0.2685], ["Ga", 0.5, 0.5, 0.2685], ["Ga", 0.75, 0.75, 0.2685], ["Sb", 0.125, 0.375, 0.2237], ["Sb", 0.375, 0.125, 0.2237], ["Sb", 0.125, 0.875, 0.2237], ["Sb", 0.375, 0.625, 0.2237], ["Sb", 0.625, 0.375, 0.2237], ["Sb", 0.875, 0.125, 0.2237], ["Sb", 0.625, 0.875, 0.2237], ["Sb", 0.875, 0.625, 0.2237], ["Ga", 0.0, 0.25, 0.179], ["Ga", 0.25, 0.0, 0.179], ["Ga", 0.0, 0.75, 0.179], ["Ga", 0.25, 0.5, 0.179], ["Ga", 0.5, 0.25, 0.179], ["Ga", 0.75, 0.0, 0.179], ["Ga", 0.5, 0.75, 0.179], ["Ga", 0.75, 0.5, 0.179], ["Sb", 0.125, 0.125, 0.1342], ["Sb", 0.375, 0.375, 0.1342], ["Sb", 0.125, 0.625, 0.1342], ["Sb", 0.375, 0.875, 0.1342], ["Sb", 0.625, 0.125, 0.1342], ["Sb", 0.875, 0.375, 0.1342], ["Sb", 0.625, 0.625, 0.1342], ["Sb", 0.875, 0.875, 0.1342], ["Ga", 0.0009, 0.0051, 0.0874], ["Ga", 0.247, 0.2544, 0.0875], ["Ga", 0.9946, 0.5059, 0.0909], ["Ga", 0.25, 0.7553, 0.0884], ["Ga", 0.4984, 0.9986, 0.0863], ["Ga", 0.7502, 0.2505, 0.0895], ["Ga", 0.4981, 0.4959, 0.089], ["Ga", 0.75, 0.7525, 0.0887], ["Sb", 0.1095, 0.3872, 0.0423], ["Sb", 0.371, 0.1304, 0.0413], ["Sb", 0.1297, 0.8851, 0.0423], ["Sb", 0.3759, 0.6243, 0.0441], ["Sb", 0.6198, 0.3656, 0.0447], ["Sb", 0.8838, 0.1458, 0.0408], ["Sb", 0.6335, 0.875, 0.0395], ["Sb", 0.878, 0.6305, 0.0449], ["Ga", 0.9478, 0.3266, 0.993], ["Ga", 0.2437, 0.0173, 0.9936], ["Ga", 0.0155, 0.7461, 0.0005], ["Ga", 0.2078, 0.5417, 0.0026], ["Ga", 0.5304, 0.2114, 0.9975], ["Ga", 0.7534, 0.0252, 0.9978], ["Ga", 0.5425, 0.7027, 0.0018], ["Ga", 0.7444, 0.5012, 0.0059], ["Y", 0.6525, 0.8437, 0.5892], ["O", 0.1767, 0.4917, 0.7217], ["Y", 0.4893, 0.2753, 0.7875], ["Y", 0.588, 0.0148, 0.7616], ["O", 0.9936, 0.7519, 0.7967], ["Y", 0.009, 0.3609, 0.8137], ["Y", 0.4152, 0.8998, 0.5363], ["O", 0.0433, 0.5368, 0.8951], ["Y", 0.9404, 0.7333, 0.6616], ["Y", 0.0804, 0.6491, 0.7536], ["O", 0.9684, 0.7925, 0.9529], ["Y", 0.0589, 0.302, 0.5747], ["Y", 0.4678, 0.049, 0.8478], ["O", 0.5105, 0.96, 0.5905], ["Y", 0.4833, 0.3536, 0.8981], ["O", 0.8731, 0.4924, 0.6498], ["O", 0.9058, 0.2243, 0.7931], ["O", 0.4253, 0.1059, 0.7819], ["O", 0.8686, 0.4318, 0.8385], ["O", 0.6222, 0.4066, 0.7896], ["Y", 0.3075, 0.3596, 0.6111], ["O", 0.9783, 0.9978, 0.7948], ["O", 0.7828, 0.6358, 0.807], ["O", 0.5736, 0.7802, 0.6451], ["Y", 0.3483, 0.1954, 0.5303], ["O", 0.1926, 0.4349, 0.5659], ["Y", 0.2596, 0.6066, 0.6812], ["O", 0.0202, 0.9081, 0.5637], ["Y", 0.1633, 0.8258, 0.5927], ["Y", 0.8415, 0.0725, 0.8362], ["O", 0.3284, 0.9268, 0.7204], ["O", 0.5369, 0.7702, 0.5434], ["O", 0.2285, 0.7267, 0.7266], ["O", 0.8665, 0.044, 0.7237], ["Y", 0.8416, 0.3895, 0.9034], ["O", 0.1453, 0.0632, 0.9539], ["O", 0.3854, 0.8744, 0.4699], ["O", 0.7935, 0.9477, 0.5598], ["O", 0.28, 0.8196, 0.6448], ["O", 0.2925, 0.2723, 0.6724], ["Y", 0.2665, 0.5255, 0.8304], ["Y", 0.6577, 0.7881, 0.8153], ["Y", 0.6422, 0.6519, 0.9191], ["Y", 0.8016, 0.5584, 0.5942], ["O", 0.4555, 0.2389, 0.8487], ["O", 0.1294, 0.6562, 0.9801], ["Y", 0.7428, 0.2684, 0.7704], ["O", 0.0997, 0.301, 0.8615], ["Y", 0.5232, 0.9141, 0.9355], ["Y", 0.267, 0.0312, 0.7672], ["O", 0.9423, 0.6761, 0.595], ["Y", 0.6756, 0.1723, 0.9205], ["Y", 0.0572, 0.8817, 0.8369], ["Y", 0.4973, 0.5313, 0.7531], ["O", 0.8252, 0.026, 0.9492], ["Y", 0.9745, 0.1157, 0.9283], ["O", 0.3681, 0.5135, 0.6383], ["O", 0.5927, 0.6736, 0.7665], ["O", 0.4263, 0.638, 0.7078], ["O", 0.1809, 0.8404, 0.8837], ["Y", 0.1255, 0.1882, 0.6651], ["O", 0.2555, 0.4838, 0.9559], ["O", 0.6012, 0.6655, 0.8565], ["O", 0.0299, 0.5339, 0.4866], ["O", 0.4968, 0.8908, 0.8039], ["O", 0.6026, 0.1897, 0.7361], ["O", 0.8404, 0.1938, 0.8917], ["Y", 0.6171, 0.3343, 0.5395], ["Y", 0.2533, 0.9827, 0.909], ["Y", 0.0914, 0.703, 0.9156], ["O", 0.0176, 0.7968, 0.7173], ["Y", 0.4333, 0.9177, 0.6592], ["Y", 0.5856, 0.1174, 0.6104], ["O", 0.093, 0.357, 0.6337], ["O", 0.7825, 0.5603, 0.8938], ["O", 0.8902, 0.3885, 0.4502], ["O", 0.6296, 0.5207, 0.7063], ["O", 0.1552, 0.6634, 0.5681], ["Y", 0.1071, 0.0528, 0.5336], ["O", 0.7173, 0.4782, 0.5448], ["O", 0.2989, 0.3981, 0.88], ["O", 0.2924, 0.0855, 0.8606], ["O", 0.8139, 0.8387, 0.6344], ["Y", 0.8016, 0.1493, 0.6794], ["O", 0.2114, 0.2015, 0.5762], ["O", 0.0838, 0.6058, 0.6613], ["Y", 0.4854, 0.2343, 0.6888], ["O", 0.8153, 0.3093, 0.7116], ["O", 0.9559, 0.1301, 0.648], ["Y", 0.9164, 0.9776, 0.6139], ["O", 0.3551, 0.9639, 0.9614], ["O", 0.249, 0.9438, 0.5546], ["Y", 0.8612, 0.4712, 0.5053], ["Y", 0.6964, 0.8659, 0.6859], ["Y", 0.0107, 0.1316, 0.7514], ["O", 0.0934, 0.5295, 0.8088], ["O", 0.7588, 0.2747, 0.498], ["O", 0.5318, 0.4722, 0.5027], ["O", 0.4532, 0.06, 0.505], ["O", 0.3612, 0.6507, 0.7977], ["O", 0.6812, 0.8242, 0.9263], ["Y", 0.3345, 0.7914, 0.8437], ["O", 0.7814, 0.9062, 0.847], ["Y", 0.1665, 0.8752, 0.6942], ["O", 0.8848, 0.835, 0.4751], ["Y", 0.5249, 0.6049, 0.6543], ["Y", 0.9369, 0.6148, 0.841], ["O", 0.2776, 0.6463, 0.8797], ["Y", 0.719, 0.4108, 0.6688], ["O", 0.3643, 0.3257, 0.4774], ["Y", 0.8891, 0.8002, 0.542], ["O", 0.5163, 0.2558, 0.9471], ["Y", 0.2477, 0.3367, 0.7364], ["O", 0.6895, 0.1883, 0.5656], ["O", 0.9351, 0.5457, 0.7368], ["O", 0.8068, 0.7422, 0.7083], ["Y", 0.847, 0.8703, 0.9085], ["Y", 0.0643, 0.5456, 0.6019], ["O", 0.5815, 0.0489, 0.8962], ["Y", 0.263, 0.2489, 0.8399], ["O", 0.0016, 0.2999, 0.9426], ["O", 0.2756, 0.6898, 0.4954], ["O", 0.433, 0.3595, 0.732], ["O", 0.6483, 0.6026, 0.984], ["O", 0.9698, 0.1492, 0.5623], ["O", 0.7422, 0.7061, 0.5621], ["O", 0.0713, 0.2806, 0.7148], ["O", 0.6818, 0.1283, 0.8063], ["O", 0.3257, 0.3802, 0.7969], ["O", 0.1411, 0.0539, 0.7136], ["O", 0.7188, 0.8901, 0.7613], ["Y", 0.7603, 0.6093, 0.7439], ["O", 0.4827, 0.7319, 0.9521], ["O", 0.181, 0.1995, 0.7814], ["Y", 0.6859, 0.5137, 0.8413], ["O", 0.5381, 0.9052, 0.7121], ["O", 0.4558, 0.0913, 0.6558], ["O", 0.9742, 0.0014, 0.8808], ["O", 0.9448, 0.4476, 0.5633], ["O", 0.9658, 0.0411, 0.4944], ["O", 0.7695, 0.6316, 0.4854], ["O", 0.0492, 0.8758, 0.6417], ["O", 0.9671, 0.7591, 0.8755], ["O", 0.2033, 0.1676, 0.4922], ["O", 0.2314, 0.8889, 0.8038], ["Y", 0.1393, 0.4022, 0.9143], ["Y", 0.3692, 0.6016, 0.9305], ["Y", 0.4066, 0.7811, 0.7489], ["O", 0.4517, 0.2844, 0.5728], ["Y", 0.6212, 0.6266, 0.5212], ["Y", 0.8952, 0.8753, 0.7558], ["O", 0.6332, 0.2584, 0.6534], ["O", 0.5063, 0.5233, 0.91], ["O", 0.648, 0.5173, 0.6236], ["O", 0.4128, 0.903, 0.885], ["Y", 0.0058, 0.4409, 0.6916], ["O", 0.8291, 0.4083, 0.9732], ["Y", 0.1848, 0.564, 0.5183], ["O", 0.7085, 0.0262, 0.6467], ["O", 0.6681, 0.3485, 0.8898], ["O", 0.6303, 0.1019, 0.9808], ["Y", 0.8223, 0.1156, 0.5304]]}, "definitions": "The barrier for holes is the channel's valence edge less the insulator's, and that for electrons is the insulator's conduction edge less the channel's. By our own rule, the glass's valence edge passes over one filled level for every 20 anions, which in oxides usually puts it 0.2 to 0.7 eV under the highest, and with nitrogen can put it further. Its conduction edge passes over up to as many empty levels that are spread over fewer than ten atoms.", "run_times": ["r²SCAN and HSE06 on the channel's crystal in our DFT code (8 atoms): 64 s on 16 vCPUs (AMD EPYC).", "melt, quench and vibrations of the glass with PET-MAD, 6 runs (100 atoms): 794 to 1,457 s each on 4 vCPUs (AMD EPYC, Intel Xeon).", "r²SCAN relaxation of the glass in our DFT code, 6 runs (100 atoms): 71 to 793 s each on 16 vCPUs (AMD EPYC, Intel Xeon).", "levels of the glass in our DFT code, once with HSE06 and twice with dielectric-dependent PBE0, 6 runs (100 atoms): 268 to 374 s each on 16 vCPUs (AMD EPYC, Intel Xeon).", "melt and quench of the insulator on the channel with PET-MAD, 10 runs (250 atoms): 678 to 2,025 s each on 16 vCPUs (AMD EPYC, Intel Xeon).", "r²SCAN relaxation of the stack in our DFT code, 10 runs (250 atoms): 273 to 934 s each on 16 vCPUs (AMD EPYC, Intel Xeon)."]}